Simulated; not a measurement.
{"formula": "MgMnGa2O6", "space_group": "R3", "property": "surface energy and band edges", "of": {"face": "(1 1 -2 0)", "terminations": ["O, with O at 0.26 Å and O at 0.35 Å beneath it as cut", "O, with O at 0.09 Å, O at 0.18 Å and MgMnGa2 at 0.92 Å beneath it as cut"]}, "method": {"name": "r²SCAN+U (U = 1.7 eV on Mn) on a slab, with HSE06 for the band edges that are marked so", "program": "dft", "known_error": "Magnets with a gap are untested, and on ten faces of other crystals ionisation energies were on average 0.8 eV too low in r²SCAN and 0.4 eV off in HSE06, and up to 1.7 and 1.1 too low. No slab in those tests had a U."}, "notes": ["The slab was started in the crystal's magnetic order, and no other was tried at the face.", "The band edges are the crystal's own, and leave out the face's states in the gap, which either side may hold.", "The moments are sizes, for each element's outermost atoms, however deep those lie. Each is within a sphere whose radius is about 0.4 of its atom's shortest bond, so a change in that bond at the face changes the value by that alone.", "The cut breaks 10.3 Ga–O (1.92 to 2.10 Å), 5.2 Mg–O (2.00 to 2.15 Å) and 5.2 Mn–O (1.91 Å) bonds per nm², for the two new faces together.", "The slab's two sides differ, so its energy and stress are their means, and any pair of numbers is in the order of the terminations.", "With a U, the d or f electrons at a face may have several states, and no other was sought.", "The slab is bare and stoichiometric. A learned potential (PET-OMat) chose its cut and starting positions, from which r²SCAN+U relaxed it, with its middle held. A reconstruction may have been missed.", "The remaining notes are on the crystal's structure and ground state.", "In our tests on oxides, the gap in r²SCAN with a U missed measured ones by 0.5 eV on average, and was about as often too wide as too narrow.", "r²SCAN+U can choose the wrong magnetic order, or give one to a crystal that really has none."], "values": {"mean_surface_energy_J_per_m2": 1.75, "ionisation_energy_eV": [7.61, 7.89], "electron_affinity_eV": [4.69, 4.97], "ionisation_energy_hse06_eV": [8.25, 8.66], "electron_affinity_hse06_eV": [4.13, 4.54], "filled_surface_states_above_valence_top_eV": 1.04, "empty_surface_states_below_conduction_bottom_eV": 0.99, "mean_tensile_surface_stress_averaged_over_directions_N_per_m": 1.2, "outer_atoms_move_out_from_slab_middle_A": [{"O": -0.14}, {"O": -0.11}], "moment_within_spheres_of_topmost_atoms_μB": [{"Mn": 3.3}, {"Mn": 2.5}], "their_moment_within_spheres_in_the_crystal_μB": [{"Mn": 2.65}, {"Mn": 2.65}]}, "structure": {"cell": {"a": 4.978, "c": 13.484}, "sites": [["Mg", "3a", 0, 0, 0], ["Mn", "3a", 0, 0, 0.4882], ["Ga", "3a", 0, 0, 0.2841], ["Ga", "3a", 0, 0, 0.7919], ["O", "9b", 0.0125, 0.7137, 0.3967], ["O", "9b", 0.0241, 0.3459, 0.5581]], "relaxed_in": "r²SCAN+U (U = 1.7 eV on Mn)", "starting_structure": "a calculated one from the Alexandria database", "slab": {"atoms": 160, "thickness_A": 19.9, "surface_cell": {"a": 8.62, "b": 9.44, "gamma": 107.7}}}, "ground_state": {"method": "r²SCAN+U", "program": "dft", "energy_above_hull_meV_per_atom": 26, "magnetic_order": "antiferromagnetic"}, "run_times": {"this_property": ["The learned potential PET-OMat, first guess at the structure, which DFT may not use (20 atoms): 10 s on 4 vCPUs (AMD EPYC).", "The learned potential PET-OMat, screening and relaxations of candidate slabs, 8 runs: from 14 s (at most 96 atoms) to 4.4 min (at most 200 atoms, 6 faces) on 16 vCPUs, summing to 16 min.", "r²SCAN+U single point, 31 runs (spin-polarised): from 11 s (20 atoms, 90 k-points) to 43 min (100 atoms, 77 k-points, cell with vacuum) on 16 vCPUs, summing to 2.9 h.", "r²SCAN+U relaxation in a fixed cell, 6 runs (spin-polarised, cell with vacuum): from 64 s (60 atoms, 8 k-points, 6 steps) to 15 min (160 atoms, 9 k-points, 7 steps) on 16 vCPUs, summing to 24 min.", "r²SCAN+U single point with band energies, 4 runs (spin-polarised): from 18 s (20 atoms, 48 k-points, bands at 1 k-point) to 12 min (100 atoms, 24 k-points, bands at 29 k-points, cell with vacuum) on 16 vCPUs (Intel Xeon), summing to 30 min.", "HSE06 single point with band energies (20 atoms, 48 k-points, bands at 7 k-points, spin-polarised): 1.9 min on 16 vCPUs (Intel Xeon).", "HSE06 single point, 3 runs (spin-polarised, cell with vacuum): from 4.5 min (60 atoms, 6 k-points) to 11 min (100 atoms, 4 k-points) on 16 vCPUs, summing to 20 min.", "Together these used 71 vCPU-hours.", "These runs were for 6 cuts of its faces together."]}}